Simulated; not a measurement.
{"formula": "MnGeP2", "space_group": "I-42d", "property": "the gap and the moments in a hybrid functional", "method": {"name": "a hybrid functional, starting from the crystal as relaxed in r²SCAN", "program": "dft", "settings": {"hybrid": "B3LYP"}, "run_in": "B3LYP", "as_run": ["The DFT code calculated the crystal as relaxed in r²SCAN, with no atom moved and in its magnetic order, in B3LYP, which has 20% exact exchange at every range, with parameters fitted to molecules."], "in_general": "Bands and any moments are made self-consistent in the hybrid from the ground state's magnetic order, with atoms held and without spin–orbit coupling. The less a crystal screens, the more exact exchange it needs. In our tests against 125 nonmagnetic solids' measured gaps, HSE06 was mostly nearer where PBE0 gave under 5 eV, which averaged 0.5 too wide. PBE0 was nearer above. Beyond 6.5 eV both fell short. The DFT code gives the levels and the moments, and our own scripts find the band edges among them."}, "notes": ["The DFT code calculated the crystal as relaxed in r²SCAN, with no atom moved and in its magnetic order, in B3LYP, which has 20% exact exchange at every range, with parameters fitted to molecules."], "values": {"band_gap_by_B3LYP_in_eV": 2.16}, "structure": {"cell": {"a": 5.578, "c": 10.585}, "sites": [["Mn", "4a", 0, 0, 0], ["Ge", "4b", 0, 0, 0.5], ["P", "8d", 0.2631, 0.25, 0.125]], "relaxed_in": "r²SCAN", "starting_structure": "a calculated one from the Alexandria database"}, "notes_on_the_results": {"notes": ["Band gap (B3LYP): 2.16 eV, indirect, from Γ to the zone-boundary point k = (0, 0, 1). The least direct gap is 2.60 eV, at a point near k = (0.16, 0.02, 1). r²SCAN's own gap is 1.11 eV, and its least direct gap is 1.41 eV. Here k is in the reciprocal axes of the conventional cell.", "Moments in B3LYP: Mn 4.02 (3.91 before) μB, with a net moment of 0.00 μB per formula unit."]}, "run_times": {"this_calculation": ["B3LYP single point with band energies (8 atoms, 75 k-points, bands at 6 k-points, spin-polarised): 63 s on 16 vCPUs (Intel Xeon)."]}}